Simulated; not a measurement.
{"formula": "Ba2TbO3Cl", "space_group": "P4/nmm", "property": "band gap", "method": {"name": "HSE06, without phonons or spin–orbit coupling", "program": "our DFT code", "known_error": "In our tests on crystals other than halides to which it gave 4 to 6 eV, HSE06 missed 14 measured band gaps by 0.4 eV on average, nearly always too narrow, and 28 edges of absorption by as much, either way."}, "notes": ["Real 4f levels can lie within the gap, and absorb light below it.", "The remaining notes are on the crystal's structure and ground state.", "Tb is calculated as trivalent, with its 4f electrons held in the core, so their moment and levels are left out. Its PAW file is pslibrary's, regenerated with an added f projector that was set by agreement with VASP."], "values": {"band_gap_eV": 4.78, "gap_type": "direct", "valence_top_at": "Γ", "conduction_bottom_at": "Γ", "least_direct_gap_eV": 4.78}, "structure": {"origin_choice": 2, "cell": {"a": 4.418, "c": 14.848}, "sites": [["Ba", "2c", 0.25, 0.25, 0.095], ["Ba", "2c", 0.25, 0.25, 0.3531], ["Tb", "2c", 0.25, 0.25, 0.7819], ["O", "2c", 0.25, 0.25, 0.9275], ["O", "4f", 0.75, 0.25, 0.2422], ["Cl", "2c", 0.25, 0.25, 0.5754]], "relaxed_in": "r²SCAN", "starting_structure": "a guess, made by putting other elements into another crystal's structure, and relaxing or resizing it with learned potentials"}, "ground_state": {"method": "r²SCAN", "program": "our DFT code", "energy_above_hull_meV_per_atom": 0, "band_gap_eV": 3.74, "magnetic_order_without_4f_moments": "none"}, "notes_on_the_results": {"notes": ["The remaining notes are on the crystal's structure and ground state.", "Tb's filled 4f level can really lie above the anions' bands, and narrow the gap greatly. Tb₂O₃'s measured optical gap is 3.8 eV (quoted by Gillen et al., arXiv:1208.0503), while in our test HSE06 gave 5.1 with Tb's 4f shell frozen."]}, "run_times": {"this_property": ["Our DFT code, HSE06 single point with band energies (14 atoms, 18 k-points, bands at 5 k-points): 47 s on 16 vCPUs (AMD EPYC)."]}}